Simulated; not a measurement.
{"formula": "C8H10F3N3O4", "space_group": "P1", "property": "electric field gradients and quadrupole couplings", "method": {"name": "r²SCAN+rVV10", "program": "dft", "known_error": "In our tests on 74 crystals, 83 quadrupole couplings of various elements lay typically 10% from the measured ones, and within 25% four times in five, though small ones can be far off."}, "notes": ["The gradients are for atoms at rest. Vzz is the tensor's principal value of largest size. A coupling is the size of eQVzz/h, for the isotope's tabulated quadrupole moment Q (Stone, IAEA, INDC(NDS)-0833, 2021). A site's number counts its element's sites in the structure's order.", "Our tests had no ²H, and no ¹⁴N in a molecule. Where water or a CH₃, NH₃ or NH₄ group turns, a measured coupling is an average, and can be far smaller.", "The remaining notes are on the crystal's structure and ground state.", "In a crystal of molecules, the gap in r²SCAN+rVV10 was typically 35 to 45% narrower than by G₀W₀ in our tests."], "caution": "Some of these results are doubtful; see the notes after them.", "structure": {"cell": {"a": 4.995, "b": 8.628, "c": 12.435, "alpha": 96.27, "beta": 102.27, "gamma": 101.14}, "sites": [["C", "1a", 0, 0, 0], ["C", "1a", 0.0533, 0.0788, 0.3474], ["C", "1a", 0.0097, 0.8122, 0.1085], ["C", "1a", 0.1041, 0.1471, 0.9558], ["C", "1a", 0.2358, 0.2936, 0.0464], ["C", "1a", 0.3667, 0.4331, 0.9951], ["C", "1a", 0.5241, 0.9465, 0.6792], ["C", "1a", 0.6001, 0.4511, 0.6744], ["C", "1a", 0.7432, 0.0493, 0.6281], ["C", "1a", 0.7609, 0.4728, 0.4901], ["C", "1a", 0.7688, 0.5158, 0.6099], ["C", "1a", 0.7565, 0.0289, 0.267], ["C", "1a", 0.7886, 0.6146, 0.4263], ["C", "1a", 0.741, 0.899, 0.9741], ["C", "1a", 0.8116, 0.5579, 0.3071], ["C", "1a", 0.9417, 0.6371, 0.7837], ["H", "1a", 0.0778, 0.7128, 0.8571], ["H", "1a", 0.1514, 0.7053, 0.6602], ["H", "1a", 0.1104, 0.433, 0.1691], ["H", "1a", 0.0839, 0.7415, 0.17], ["H", "1a", 0.2626, 0.1294, 0.9097], ["H", "1a", 0.3688, 0.9964, 0.125], ["H", "1a", 0.403, 0.2685, 0.1097], ["H", "1a", 0.3565, 0.6147, 0.3778], ["H", "1a", 0.4169, 0.3541, 0.6533], ["H", "1a", 0.5278, 0.7328, 0.5012], ["H", "1a", 0.5663, 0.3849, 0.4502], ["H", "1a", 0.5762, 0.7878, 0.3793], ["H", "1a", 0.5554, 0.9016, 0.9123], ["H", "1a", 0.5829, 0.6925, 0.0393], ["H", "1a", 0.6479, 0.4949, 0.8534], ["H", "1a", 0.9335, 0.4151, 0.482], ["H", "1a", 0.8689, 0.3745, 0.0479], ["H", "1a", 0.979, 0.7046, 0.4681], ["H", "1a", 0.9283, 0.2468, 0.1379], ["H", "1a", 0.9268, 0.1706, 0.8964], ["O", "1a", 0.045, 0.5238, 0.302], ["O", "1a", 0.2662, 0.5547, 0.9947], ["O", "1a", 0.4232, 0.8069, 0.6249], ["O", "1a", 0.4673, 1.0106, 0.7621], ["O", "1a", 0.5727, 0.412, 0.9552], ["O", "1a", 0.5915, 0.9154, 0.2869], ["O", "1a", 0.6079, 0.5481, 0.228], ["O", "1a", 0.7086, 0.1081, 0.189], ["N", "1a", 0.0253, 0.3399, 0.1032], ["N", "1a", 0.1628, 0.942, 0.0836], ["N", "1a", 0.5479, 0.6916, 0.4225], ["N", "1a", 0.7127, 0.5281, 0.7819], ["N", "1a", 0.7532, 0.7847, 0.0424], ["N", "1a", 0.9803, 0.6325, 0.6809], ["F", "1a", 0.1368, 0.9504, 0.3821], ["F", "1a", 0.2477, 0.1556, 0.3002], ["F", "1a", 0.6074, 0.1135, 0.5443], ["F", "1a", 0.92, 0.1703, 0.7011], ["F", "1a", 0.901, 0.9609, 0.5846], ["F", "1a", 1.0531, 0.1788, 0.4386]], "relaxed_in": "r²SCAN+rVV10", "starting_structure": "a measured one from the Crystallography Open Database"}, "values": {"sites": {"C1": {"Vzz_1e21_V_per_m2": -2.42, "asymmetry": 0.38}, "C2": {"Vzz_1e21_V_per_m2": -4.43, "asymmetry": 0.03}, "C3": {"Vzz_1e21_V_per_m2": -2.28, "asymmetry": 0.17}, "C4": {"Vzz_1e21_V_per_m2": 1.48, "asymmetry": 0.92}, "C5": {"Vzz_1e21_V_per_m2": 3.19, "asymmetry": 0.33}, "C6": {"Vzz_1e21_V_per_m2": 3.89, "asymmetry": 0.24}, "C7": {"Vzz_1e21_V_per_m2": 3.04, "asymmetry": 0.29}, "C8": {"Vzz_1e21_V_per_m2": -2.17, "asymmetry": 0.54}, "C9": {"Vzz_1e21_V_per_m2": -4.54, "asymmetry": 0.02}, "C10": {"Vzz_1e21_V_per_m2": 1.21, "asymmetry": 0.89}, "C11": {"Vzz_1e21_V_per_m2": -2.27, "asymmetry": 0.5}, "C12": {"Vzz_1e21_V_per_m2": 3.07, "asymmetry": 0.17}, "C13": {"Vzz_1e21_V_per_m2": 3.11, "asymmetry": 0.28}, "C14": {"Vzz_1e21_V_per_m2": -2.4, "asymmetry": 0.39}, "C15": {"Vzz_1e21_V_per_m2": 3.52, "asymmetry": 0.17}, "C16": {"Vzz_1e21_V_per_m2": -1.99, "asymmetry": 0.21}, "H1": {"Vzz_1e21_V_per_m2": 2.96, "asymmetry": 0.11, "isotope": "2H", "quadrupole_coupling_size_MHz": 0.204, "highest_NQR_line_MHz": 0.159}, "H2": {"Vzz_1e21_V_per_m2": 1.98, "asymmetry": 0.21, "isotope": "2H", "quadrupole_coupling_size_MHz": 0.137, "highest_NQR_line_MHz": 0.11}, "H3": {"Vzz_1e21_V_per_m2": 2.69, "asymmetry": 0.04, "isotope": "2H", "quadrupole_coupling_size_MHz": 0.186, "highest_NQR_line_MHz": 0.141}, "H4": {"Vzz_1e21_V_per_m2": 2.81, "asymmetry": 0.08, "isotope": "2H", "quadrupole_coupling_size_MHz": 0.194, "highest_NQR_line_MHz": 0.149}, "H5": {"Vzz_1e21_V_per_m2": 2.61, "asymmetry": 0.03, "isotope": "2H", "quadrupole_coupling_size_MHz": 0.18, "highest_NQR_line_MHz": 0.137}, "H6": {"Vzz_1e21_V_per_m2": 2.45, "asymmetry": 0.15, "isotope": "2H", "quadrupole_coupling_size_MHz": 0.169, "highest_NQR_line_MHz": 0.133}, "H7": {"Vzz_1e21_V_per_m2": 2.6, "asymmetry": 0.07, "isotope": "2H", "quadrupole_coupling_size_MHz": 0.18, "highest_NQR_line_MHz": 0.138}, "H8": {"Vzz_1e21_V_per_m2": 2.05, "asymmetry": 0.07, "isotope": "2H", "quadrupole_coupling_size_MHz": 0.141, "highest_NQR_line_MHz": 0.108}, "H9": {"Vzz_1e21_V_per_m2": 2.95, "asymmetry": 0.1, "isotope": "2H", "quadrupole_coupling_size_MHz": 0.204, "highest_NQR_line_MHz": 0.158}, "H10": {"Vzz_1e21_V_per_m2": 2.58, "asymmetry": 0.04, "isotope": "2H", "quadrupole_coupling_size_MHz": 0.178, "highest_NQR_line_MHz": 0.135}, "H11": {"Vzz_1e21_V_per_m2": 2.7, "asymmetry": 0.04, "isotope": "2H", "quadrupole_coupling_size_MHz": 0.187, "highest_NQR_line_MHz": 0.142}, "H12": {"Vzz_1e21_V_per_m2": 2.39, "asymmetry": 0.06, "isotope": "2H", "quadrupole_coupling_size_MHz": 0.165, "highest_NQR_line_MHz": 0.126}, "H13": {"Vzz_1e21_V_per_m2": 2.86, "asymmetry": 0.08, "isotope": "2H", "quadrupole_coupling_size_MHz": 0.198, "highest_NQR_line_MHz": 0.152}, "H14": {"Vzz_1e21_V_per_m2": 2.56, "asymmetry": 0.12, "isotope": "2H", "quadrupole_coupling_size_MHz": 0.177, "highest_NQR_line_MHz": 0.138}, "H15": {"Vzz_1e21_V_per_m2": 1.92, "asymmetry": 0.18, "isotope": "2H", "quadrupole_coupling_size_MHz": 0.133, "highest_NQR_line_MHz": 0.106}, "H16": {"Vzz_1e21_V_per_m2": 2.71, "asymmetry": 0.03, "isotope": "2H", "quadrupole_coupling_size_MHz": 0.188, "highest_NQR_line_MHz": 0.142}, "H17": {"Vzz_1e21_V_per_m2": 2.52, "asymmetry": 0.07, "isotope": "2H", "quadrupole_coupling_size_MHz": 0.174, "highest_NQR_line_MHz": 0.134}, "H18": {"Vzz_1e21_V_per_m2": 2.61, "asymmetry": 0.05, "isotope": "2H", "quadrupole_coupling_size_MHz": 0.181, "highest_NQR_line_MHz": 0.138}, "H19": {"Vzz_1e21_V_per_m2": 2.45, "asymmetry": 0.04, "isotope": "2H", "quadrupole_coupling_size_MHz": 0.169, "highest_NQR_line_MHz": 0.129}, "H20": {"Vzz_1e21_V_per_m2": 2.63, "asymmetry": 0.04, "isotope": "2H", "quadrupole_coupling_size_MHz": 0.182, "highest_NQR_line_MHz": 0.138}, "O1": {"Vzz_1e21_V_per_m2": -11.7, "asymmetry": 0.75, "isotope": "17O", "quadrupole_coupling_size_MHz": 7.26, "highest_NQR_line_MHz": 2.0}, "O2": {"Vzz_1e21_V_per_m2": -13.3, "asymmetry": 0.36, "isotope": "17O", "quadrupole_coupling_size_MHz": 8.21, "highest_NQR_line_MHz": 2.4}, "O3": {"Vzz_1e21_V_per_m2": -10.9, "asymmetry": 0.84, "isotope": "17O", "quadrupole_coupling_size_MHz": 6.77, "highest_NQR_line_MHz": 1.84}, "O4": {"Vzz_1e21_V_per_m2": -13.9, "asymmetry": 0.2, "isotope": "17O", "quadrupole_coupling_size_MHz": 8.61, "highest_NQR_line_MHz": 2.56}, "O5": {"Vzz_1e21_V_per_m2": -11.9, "asymmetry": 0.71, "isotope": "17O", "quadrupole_coupling_size_MHz": 7.39, "highest_NQR_line_MHz": 2.05}, "O6": {"Vzz_1e21_V_per_m2": -13.0, "asymmetry": 0.39, "isotope": "17O", "quadrupole_coupling_size_MHz": 8.05, "highest_NQR_line_MHz": 2.35}, "O7": {"Vzz_1e21_V_per_m2": -13.9, "asymmetry": 0.24, "isotope": "17O", "quadrupole_coupling_size_MHz": 8.6, "highest_NQR_line_MHz": 2.55}, "O8": {"Vzz_1e21_V_per_m2": -11.4, "asymmetry": 0.67, "isotope": "17O", "quadrupole_coupling_size_MHz": 7.04, "highest_NQR_line_MHz": 1.97}, "N1": {"Vzz_1e21_V_per_m2": 2.69, "asymmetry": 0.1, "Vzz_axis": "towards a neighbouring C", "isotope": "14N", "quadrupole_coupling_size_MHz": 1.33, "highest_NQR_line_MHz": 1.03}, "N2": {"Vzz_1e21_V_per_m2": 3.14, "asymmetry": 0.9, "Vzz_axis": "at 89° to the line to its nearest atom, an H", "isotope": "14N", "quadrupole_coupling_size_MHz": 1.55, "highest_NQR_line_MHz": 1.52}, "N3": {"Vzz_1e21_V_per_m2": 2.99, "asymmetry": 0.39, "Vzz_axis": "towards a neighbouring C", "isotope": "14N", "quadrupole_coupling_size_MHz": 1.48, "highest_NQR_line_MHz": 1.25}, "N4": {"Vzz_1e21_V_per_m2": 3.26, "asymmetry": 0.49, "Vzz_axis": "at 89° to the line to its nearest atom, an H", "isotope": "14N", "quadrupole_coupling_size_MHz": 1.61, "highest_NQR_line_MHz": 1.41}, "N5": {"Vzz_1e21_V_per_m2": 3.05, "asymmetry": 0.78, "Vzz_axis": "at 87° to the line to its nearest atom, an H", "isotope": "14N", "quadrupole_coupling_size_MHz": 1.51, "highest_NQR_line_MHz": 1.42}, "N6": {"Vzz_1e21_V_per_m2": 3.28, "asymmetry": 0.68, "Vzz_axis": "at 87° to the line to its nearest atom, an H", "isotope": "14N", "quadrupole_coupling_size_MHz": 1.62, "highest_NQR_line_MHz": 1.49}, "F1": {"Vzz_1e21_V_per_m2": 27.5, "asymmetry": 0.05}, "F2": {"Vzz_1e21_V_per_m2": 27.1, "asymmetry": 0.03}, "F3": {"Vzz_1e21_V_per_m2": 27.2, "asymmetry": 0.04}, "F4": {"Vzz_1e21_V_per_m2": 27.2, "asymmetry": 0.03}, "F5": {"Vzz_1e21_V_per_m2": 27.1, "asymmetry": 0.05}, "F6": {"Vzz_1e21_V_per_m2": 27.3, "asymmetry": 0.01}}}, "ground_state": {"method": "r²SCAN+rVV10", "program": "dft", "energy_above_hull_meV_per_atom": 197, "magnetic_order": "none"}, "notes_on_the_results": {"notes": ["By Löwdin's projections, N2's p orbital along the axis of Vzz holds 1.18 electrons, and the two across it 1.39 each on average; N4's p orbital along the axis of Vzz holds 1.17 electrons, and the two across it 1.39 each on average; N6's p orbital along the axis of Vzz holds 1.18 electrons, and the two across it 1.39 each on average. These counts move charge from anions to cations, so they compare only between sites with like neighbours, and to about 0.03 electron. In our tests such counts followed large changes of a gradient, but not always those of about 10%.", "Where the asymmetry is near 1, Vzz's sign and axis say little.", "The remaining notes are on the crystal's structure and ground state.", "The crystal's relaxation moved far from the starting structure.", "Its volume ends 6% smaller than in the measured structure from which it began. The calculation leaves out thermal and zero-point expansion."]}, "run_times": {"this_property": ["r²SCAN+rVV10 single point with electric field gradients (56 atoms, 96 k-points): 62 s on 16 vCPUs (Intel Xeon).", "r²SCAN+rVV10 single point (56 atoms, 96 k-points): 2.1 min on 16 vCPUs (Intel Xeon).", "Together these used 51 vCPU-minutes."]}}